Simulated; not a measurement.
{"formula": "AlV2O4", "space_group": "I4_1/amd", "property": "altermagnetism and spin splitting", "method": {"name": "r²SCAN+U (U = 1 eV on V)", "program": "The DFT code and BoltzTraP2 26.3.1", "known_error": "Its classing of a given order agreed with a second analysis for all 137 antiferromagnets in our tests, and r²SCAN overstated the largest splitting by 40% in the one metal that we set against photoemission (Yang et al., arXiv:2405.12575)."}, "notes": ["A mean splitting is over a k-mesh with points where symmetry allows no splitting, which in our tests made it typically 5% too low, and can hide most of a small one.", "The search can miss an order that alternates from cell to cell, which would be no altermagnet. In our tests on 166 altermagnets that such a search had put below all other sorts of order, a missed one cut that lead by over 25% in a quarter of them, and lay below the altermagnet in two.", "The remaining notes are on the crystal's structure and ground state.", "r²SCAN+U can choose the wrong magnetic order, or give one to a crystal that really has none."], "caution": "The crystal's structure or ground state is in some doubt; see the notes after the results.", "structure": {"origin_choice": 2, "cell": {"a": 5.807, "c": 8.38}, "sites": [["Al", "4a", 0, 0.75, 0.125], ["V", "8d", 0, 0, 0.5], ["O", "16h", 0, -0.0014, 0.2494]], "relaxed_in": "r²SCAN+U (U = 1 eV on V)", "starting_structure": "a calculated one from the Materials Project"}, "values": {"is_altermagnet": true, "largest_spin_moment_within_a_sphere_μB": 1.83, "wave_type": "d", "mean_splitting_in_the_top_1_eV_of_filled_states_eV": 0.094, "mean_splitting_in_the_bottom_1_eV_of_empty_states_eV": 0.32, "largest_splitting_in_those_filled_states_eV": 0.981, "largest_spin_polarisation_of_a_current_percent": 89, "is_clearly_below_other_sorts_of_order": true, "best_other_order_less_best_altermagnet_meV_per_magnetic_atom": 57}, "ground_state": {"method": "r²SCAN+U", "program": "dft", "energy_above_hull_meV_per_atom": 0, "magnetic_order": "antiferromagnetic"}, "notes_on_the_results": {"notes": ["In the calculated order, spins are parallel out to 2.90 Å, and opposed in all of the V–V pairs at 2.93 Å. The real crystal's pattern can be another.", "It is an altermagnet, of d-wave type. No translation or inversion takes one spin's atoms to the other's, but a fourfold screw rotation does. So the two spins' bands are split, with a sign that changes across two surfaces through Γ. Of the orders that were searched, the best that isn't an altermagnet lies 57 meV per V higher. That compares the best order of each sort on the structure and k-points of the search's rougher runs, and so leaves out what each gains by relaxing.", "The splittings leave out spin–orbit coupling, and are between each band and the same band of the other spin at its k-point. The largest splitting found in the top 1 eV of the filled states is 0.98 eV, between −0.13 and +0.85 eV from the Fermi level, at a point near k = (0.51, 0, 0). Bands are paired in order of energy, which understates a splitting where they cross. By BoltzTraP2, at 300 K and with one relaxation time for both spins, a current is polarised by up to 89%, one way along [0 1 0] and the other way along [1 0 0]. Here k is in the reciprocal axes of the conventional cell.", "The remaining notes are on the crystal's structure and ground state.", "The crystal comes out as a metal with its U, which suits insulators: a U favours moments, and an order of charges or orbitals that would open a gap can be missed."]}, "run_times": {"this_property": ["BoltzTraP2, band interpolation and Boltzmann transport for one spin (14 atoms, 3 bands, 795 irreducible k-points): 4 s on 16 vCPUs (AMD EPYC)."]}}